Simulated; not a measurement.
{"property": "adsorption energy", "adsorbate": "MeOH", "adsorbate_name": "methanol", "adsorbate_formula": "CH4O", "surface": "amorphous SiO₂ with 4.1 OH per nm²", "series": ["Adsorption of water and the alcohols, ROH, on amorphous SiO₂ with 4.1 OH per nm², changing the group R", "Adsorption of MeOH on hydroxylated amorphous oxides, changing the oxide", "Adsorption of MeOH on hydroxylated SiO₂, changing its form and face", "Adsorption of MeOH on the metals, nitrides and oxides that meet in selective deposition, changing the surface", "Adsorption of MeOH on amorphous SiO₂, changing how the surface is ended"], "definition": "The energy of the slab with one adsorbate, less those of the relaxed clean slab and the free adsorbate, so that a negative one means binding. It has no zero-point, thermal or spin–orbit term.", "method": "Plane-wave PAW DFT, with a dipole correction and Gaussian smearing of 0.01 eV, extrapolated to none. r²SCAN+rVV10 relaxed the slabs at a cutoff of 570 eV with the Γ point. rev-vdW-DF2, RPBE-D3, HSE06-D3 and ωB97M-V are self-consistent single points on those structures, at 510 eV (570 for ωB97M-V). D3 is the dftd3 library's, with zero damping for RPBE and Becke–Johnson damping for HSE06. The free adsorbate is in a box, at Γ. The DFT code's cutoffs are the middle of a smooth edge, and its single points have its search for lower electronic states. The slab's runs have no spin, and that with the adsorbate was tested for a magnetic state.", "slab": "The slab was cut from a glass that the learned potential PET-MAD-S 1.6 quenched from the melt, and that r²SCAN+rVV10 relaxed to zero stress. Its lower part is held, and the cut bonds there are capped with H or OH. That potential chose which silanols to condense, and annealed the top, and r²SCAN+rVV10 then chose among several forms. Its cell has 60 O, 29 Si and 12 H, and one adsorbate on one side, which is 0.69 per nm².", "search": "The learned potential PET-MAD with D3 proposed poses from 80 starts and 48 further moves. DFT took a few steps in 10 trials, and went on to relax 4. The search was for the whole molecule, and didn't look for its reactions, whose products may lie much lower. Starts were put in contact, so a barrier may lie between the gas and a structure here.", "known_errors": "Against 14 measured energies of small molecules on hydroxylated silica, r²SCAN+rVV10 failed our check. It missed them by 0.51 eV on average (95% of their mean), mostly binding too strongly, and changes between like cases by 0.30 eV (326%). The other methods' errors in the energies were 83% in rev-vdW-DF2, 78% in RPBE-D3, 101% in HSE06-D3 and 93% in ωB97M-V. All but one of those cases set a powder against the best site of a small patch of glass, which has deep hollows and strained Si. They leave out additions across a Si–O bond, by a rule made after the first results. On quartz, the one crystal, r²SCAN+rVV10's error was 5%. In 76 adsorptions of molecules on silicon and, less often, its oxide and nitride, mostly weak ones, the mean differences from our values corrected to CCSD(T) were 8% (0.05 eV) for r²SCAN+rVV10, 10% for rev-vdW-DF2, 12% for ωB97M-V, 15% for RPBE-D3 and 17% for HSE06-D3. In 70 random cases, two searches that were at least as thorough as this one differed by over 0.05 eV in five (by up to 1.2 eV, or about 50%), and in a sixth only one of them found a minimum with the molecule whole. So a lower structure is missed in a few per cent or more. In 25 cases, 1.3 to 2 times the area moved the energy by 0.02 eV on average (1%), and 0.19 at most. In 27 cases on nine crystalline faces, a slab half as thick again moved it by 0.01 eV on average (1%) and 0.08 at most, but on rutile TiO₂(110) the thickness moved it by up to 0.3 eV (12%). ", "notes": ["This is one patch of 1.5 nm² of one glass, whose sites differ from each other and from other patches'. It has strained small rings, and hollows about 5 Å deep.", "The energies here count from a higher, metastable form."], "adsorption_energy_eV": {"r²SCAN+rVV10": -0.89, "rev-vdW-DF2": -0.87, "RPBE-D3": -0.8, "HSE06-D3": -0.89, "ωB97M-V": -0.85}, "agreement": "The 5 functionals agree on the sign. They span 0.09 eV, or 10% of r²SCAN+rVV10's value.", "log10_of_the_desorption_rate_per_s": {"about": "Only an estimate, which takes the binding energy for the barrier. Its prefactor of 1e15 per second is assumed, and could be off by two or three powers of ten. Each 0.1 eV of error in the energy is about another, and r²SCAN+rVV10 mostly binds too strongly, so the true rate is probably higher, and may lie outside the range. A reaction may come first.", "150 °C": {"r²SCAN+rVV10": 4, "range_over_the_functionals": [4, 5]}, "300 °C": {"r²SCAN+rVV10": 7, "range_over_the_functionals": [7, 8]}}, "in_r²SCAN+rVV10": {"geometry": {"about": "A bond here is a distance within 0.4 Å of the sum of two covalent radii, or 0.3 Å with H.", "binding": "No atom of it is within bonding distance of the surface. It donates 1 hydrogen bond and accepts 1 hydrogen bond.", "hydrogen_bonds_ang": [{"surface O–H···O": 1.61}, {"adsorbate O–H···O": 1.86}], "height_of_its_lowest_O_over_the_outermost_O_ang": -0.9, "its_most_changed_bonds_free_and_adsorbed_ang": {"C–O": [[1.42, 1.431]], "O–H": [[0.96, 0.971]], "C–H": [[1.095, 1.092], [1.095, 1.092], [1.088, 1.088]]}, "largest_move_in_the_slab_but_for_H_ang": {"O": 0.08}, "shortest_distance_to_its_periodic_images_ang": 9.72}, "parts_of_the_energy_eV": {"straining_the_slab": 0.09, "straining_the_adsorbate": 0.01, "joining_the_two_in_those_shapes": -0.99}, "rVV10's_term_within_the_whole_eV": -0.17, "bader_charges_e": {"net_on_the_adsorbate's_atoms": 0.03, "at_its_closest_bonds_before_and_after": {"surface H (which had bonds to 1 O)": [0.62, 0.67], "adsorbate O (which had bonds to 1 C and 1 H)": [-1.11, -1.18], "adsorbate H (which had bonds to 1 O)": [0.56, 0.62], "surface O (which had bonds to 1 H and 1 Si)": [-1.44, -1.44]}}, "dipole_of_the_free_adsorbate_debye": 1.6, "shift_of_the_vacuum_level_on_adsorption_eV": -0.06, "vibrations": {"about": "Harmonic and unscaled. The slab is fixed. Modes against the surface are rough, and those under 100 cm⁻¹ aren't listed.", "free_per_cm": [3829, 3113, 3035, 2982, 1507, 1494, 1472, 1373, 1172, 1082, 1041, 301], "adsorbed_per_cm": [3610, 3123, 3082, 3011, 1505, 1488, 1473, 1415, 1172, 1119, 1036, 663, 250, 153, 117, 101], "change_of_zero_point_energy_on_adsorption_eV": 0.07}, "other_relaxed_structures": [{"binding": "No atom of it is within bonding distance of the surface. It donates 1 hydrogen bond and accepts 2 hydrogen bonds.", "energy_from_the_same_zero_eV": -0.83}, {"binding": "No atom of it is within bonding distance of the surface. It accepts 2 hydrogen bonds.", "energy_from_the_same_zero_eV": -0.78}], "structure": {"about": "In Å, from the slab's nearest atom, with z along the outward normal.", "cell_ang": [[12.048, 0.0, 0.0], [-0.184, 12.041, 0.0], [0.0, 0.0, 28.0]], "adsorbate": ["C 2.35 -1.27 0.01", "O 0.97 -1.23 -0.37", "H 2.46 -1.47 1.07", "H 2.88 -2.02 -0.57", "H 2.77 -0.29 -0.22", "H 0.55 -2.08 -0.16"], "nearest_atoms_of_the_slab": ["H 0.00 0.00 0.00", "O -0.51 -3.60 0.06", "H -0.63 -4.09 0.87", "O -0.65 0.75 0.14", "O -1.08 -2.72 -2.26", "Si -1.50 -3.87 -1.21", "O 1.98 0.05 -3.04", "O 2.21 -2.63 -3.43", "O 2.23 2.62 -1.94", "O 3.20 -4.96 -2.38", "Si 1.44 1.58 -2.92", "O -0.07 1.61 -2.33", "Si -0.59 2.04 -0.82", "Si 1.56 -1.23 -3.98", "Si 2.27 -4.26 -3.52", "H -2.44 0.38 0.22", "O -0.05 -1.26 -4.09"]}}, "orbital_levels_from_the_vacuum_eV": {"about": "A thin slab's edges differ from a thick crystal's, and may be those of either face. An empty level within 1.2 eV of the vacuum is left out.", "r²SCAN+rVV10": {"clean_slab_over_the_whole_zone": {"highest_filled": -8.15, "lowest_empty": -1.94}, "free_adsorbate": {"highest_filled": -6.6}, "with_the_adsorbate_on_the_mesh": {"highest_filled": -7.58, "lowest_empty": -1.86, "shares_of_those_on_the_adsorbate": [0.93, 0.04]}}, "HSE06": {"clean_slab_over_the_whole_zone": {"highest_filled": -9.09, "lowest_empty": -1.75}, "free_adsorbate": {"highest_filled": -7.58}, "with_the_adsorbate_on_the_mesh": {"highest_filled": -8.49, "lowest_empty": -1.66, "shares_of_those_on_the_adsorbate": [0.93, 0.04]}}}, "runs_below": "They are those on the slab with its adsorbate, and any that ran out of memory. The references' had like inputs, and are left out with their warnings. The first steps were stopped after six on purpose, which the DFT code can call a failure.", "run_times": ["search for poses with the learned potential PET-MAD-S 1.6.0 and D3 (107 atoms): 1,409 s on 16 vCPUs (AMD EPYC).", "r²SCAN+rVV10 first steps from several poses in the DFT code, 3 runs (107 atoms): 186 to 255 s each on 8 vCPUs (AMD EPYC, Intel Xeon).", "r²SCAN+rVV10 relaxation, 4 runs (107 atoms): 77 to 151 s each on 8 vCPUs (AMD EPYC, Intel Xeon).", "r²SCAN+rVV10 forces at displaced structures, for vibrations, in the DFT code (107 atoms): 767 s on 8 vCPUs (AMD EPYC).", "r²SCAN+rVV10 single point, 3 runs (107 atoms): 70 to 109 s each on 8 vCPUs (AMD EPYC).", "rev-vdW-DF2 and RPBE single points (107 atoms): 26 s on 8 vCPUs (AMD EPYC).", "HSE06 single point (107 atoms): 15 s on one H200.", "ωB97M-V single point (107 atoms): 16 s on one H200."]}